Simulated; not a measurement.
{"formula": "Fe2Rh3Ir3", "space_group": "Pmmm", "property": "electric field gradients and quadrupole couplings", "method": {"name": "r²SCAN", "program": "dft", "known_error": "These runs use the DFT code's usual PAW data, as the ground state did."}, "notes": ["The gradients are for atoms at rest. Vzz is the tensor's principal value of largest size. A coupling is the size of eQVzz/h, for the isotope's tabulated quadrupole moment Q (Stone, IAEA, INDC(NDS)-0833, 2021). A site's number counts its element's sites in the structure's order.", "Spin–orbit coupling is left out, which can move the gradients at and beside Ir. In our tests it moved some heavy elements' by next to nothing, and Bi's in Bi₂Se₃ by over half.", "The gradients are those of the magnetic state, whose order, uneven filling of the orbitals or slight distortion can give a site a gradient or an asymmetry that the structure's symmetry forbids. Where it makes a site's atoms differ, the largest is given. An NQR line leaves out the hyperfine field of that order, which would split it.", "The remaining notes are on the crystal's structure and ground state.", "r²SCAN puts the magnetic metals Cr, Fe and Co too low in energy beside many of their compounds, so one that has been made can seem unstable, most of all where that element is among its competing phases.", "r²SCAN can give a metal moments that are too large, or that the real one lacks, and can choose the wrong order."], "caution": "Some of these results are doubtful; see the notes after them.", "structure": {"cell": {"a": 3.782, "b": 3.797, "c": 7.576}, "sites": [["Fe", "2q", 0, 0, 0.2496], ["Rh", "1e", 0, 0.5, 0], ["Rh", "2t", 0.5, 0.5, 0.2493], ["Ir", "1b", 0.5, 0, 0], ["Ir", "1d", 0.5, 0, 0.5], ["Ir", "1g", 0, 0.5, 0.5]], "relaxed_in": "r²SCAN", "starting_structure": "a calculated one from the Alexandria database"}, "values": {"sites": {"Fe": {"Vzz_1e21_V_per_m2": 0.56, "asymmetry": 0.0}, "Rh1": {"Vzz_1e21_V_per_m2": 0.65, "asymmetry": 0.34}, "Rh2": {"Vzz_1e21_V_per_m2": -1.59, "asymmetry": 0.14}, "Ir1": {"Vzz_1e21_V_per_m2": -4.32, "asymmetry": 0.09, "Vzz_axis": "along b", "isotope": "191Ir", "quadrupole_coupling_size_MHz": 85.3, "highest_NQR_line_MHz": 42.7}, "Ir2": {"Vzz_1e21_V_per_m2": -3.38, "asymmetry": 0.23, "Vzz_axis": "along b", "isotope": "191Ir", "quadrupole_coupling_size_MHz": 66.7, "highest_NQR_line_MHz": 33.6}, "Ir3": {"Vzz_1e21_V_per_m2": -4.37, "asymmetry": 0.41, "Vzz_axis": "along a", "isotope": "191Ir", "quadrupole_coupling_size_MHz": 86.3, "highest_NQR_line_MHz": 44.3}}}, "ground_state": {"method": "r²SCAN", "program": "dft", "energy_above_hull_meV_per_atom": 31, "magnetic_order": "antiferromagnetic"}, "notes_on_the_results": {"notes": ["By Löwdin's projections in the DFT code, Ir1's d orbitals hold 7.97 electrons, and dxy + dx²−y² − (dxz + dyz)/2 − dz² is +0.06, with z along the axis of Vzz; Ir2's d orbitals hold 7.96 electrons, and dxy + dx²−y² − (dxz + dyz)/2 − dz² is +0.09, with z along the axis of Vzz; Ir3's d orbitals hold 7.95 electrons, and dxy + dx²−y² − (dxz + dyz)/2 − dz² is +0.07, with z along the axis of Vzz. These counts move charge from anions to cations, so they compare only between sites with like neighbours, and to about 0.03 electron. A positive imbalance makes Vzz more positive, but uneven p orbitals, which aren't counted, often outweigh it.", "The gradient at Ir1, Ir2 and Ir3 is less sure than the known error says.", "At Fe, Rh1 and Rh2, a coarser mesh of k-points may change the gradient by up to a quarter, or by 0.04 × 10²¹ V/m² where it is small."]}, "run_times": {"this_property": ["r²SCAN single point with electric field gradients (16 atoms, 864 k-points, spin-polarised): 3.6 min on 16 vCPUs (Intel Xeon).", "r²SCAN single point with electric field gradients on a coarser k-mesh as a check (16 atoms, 400 k-points, spin-polarised): 2.6 min on 16 vCPUs (Intel Xeon).", "r²SCAN single point (16 atoms, 400 k-points, spin-polarised): 43 s on 16 vCPUs (AMD EPYC).", "Together these used 1.8 vCPU-hours."]}}